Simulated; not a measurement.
{"formula": "WCrMnGa", "space_group": "F-43m", "property": "magnetocrystalline anisotropy and orbital moments", "method": {"name": "r²SCAN with spin–orbit coupling, by second variation with a local stand-in for r²SCAN's exchange–correlation kernel in the spins' response", "program": "dft", "known_error": "We haven't tested its orbital moments against measurements."}, "notes": ["Orbital moments are means over a site's atoms, within atomic spheres, in second variation, and positive where parallel to the atom's spin.", "The finest k-mesh has 729 points, with 42 empty bands and a smearing of 0.1 eV.", "The remaining notes are on the crystal's structure and ground state.", "r²SCAN puts the magnetic metals Cr, Fe and Co too low in energy beside many of their compounds, so one that has been made can seem unstable, most of all where that element is among its competing phases.", "r²SCAN can give a metal moments that are too large, or that the real one lacks, and can choose the wrong order."], "structure": {"cell": {"a": 5.934}, "sites": [["W", "4a", 0, 0, 0], ["Cr", "4c", 0.25, 0.25, 0.25], ["Mn", "4d", 0.75, 0.75, 0.75], ["Ga", "4b", 0.5, 0.5, 0.5]], "relaxed_in": "r²SCAN", "starting_structure": "a calculated one from the Open Quantum Materials Database"}, "values": {"anisotropy_constant_MJ_per_m3": null, "spin_magnetisation_T": 0.45, "orbital_moments_μB": {"spins along a": {"W": -0.045, "Cr": -0.004, "Mn": 0.039, "Ga": 0.004}}}, "ground_state": {"method": "r²SCAN", "program": "dft", "energy_above_hull_meV_per_atom": 207, "magnetic_order": "ferrimagnetic"}, "notes_on_the_results": {"notes": ["Spin–orbit coupling is added to the collinear state by second variation. In r²SCAN the spin moments within atomic spheres are W −0.55, Cr 1.52, Mn 1.17, Ga −0.03 μB.", "The crystal and its order are cubic, so to second order in the coupling no direction is favoured. The fourth-order constant that is left isn't calculated. In a metal it is usually some hundredths of a MJ/m³, but can be much more where an atom has a large orbital moment."]}, "run_times": {"this_property": ["r²SCAN single point with force-theorem magnetic anisotropy (4 atoms, 9×9×9 k-mesh, spin-polarised): 28 s on 4 vCPUs (Intel Xeon)."]}}